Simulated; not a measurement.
{"formula": "FeCu3Al4", "space_group": "P4/mmm", "property": "magnetic ground state among collinear orders", "method": {"name": "r²SCAN", "program": "dft", "known_error": "On metals of V to Ni other than oxides and halides in our tests, it told rightly whether a magnet has a net moment or is an antiferromagnet in 82 of 96, made strong magnets' net moments 14% too large on average, and gave moments to 13 of 22 that have no magnetic order. Its competing phases and elements may have used any of our builds. Put on one zero, their energies agreed within 0.13 meV per atom in nine of ten, but about one magnetic run in fifty ended in another state."}, "notes": ["The moments are spins alone, and a site's is that within a sphere whose radius is about 0.4 of its atom's shortest bond.", "r²SCAN puts the magnetic metals Cr, Fe and Co too low in energy beside many of their compounds, so one that has been made can seem unstable, most of all where that element is among its competing phases.", "Plain r²SCAN's moments in the antiferromagnetic metals that we tested were about right where the measured ones are large, but 1 to 2 μB too high where those are about 2 μB or less. Plain r²SCAN also gives moments, small or large, to many metals that have no magnetic order."], "caution": "Some of these results are doubtful; see the notes after them.", "values": {"magnetic_order": "antiferromagnetic", "kind_of_order_is_decided_in_this_method": true, "net_moment_μB_per_formula_unit": 0.0, "site_moments_μB": {"Fe": [0.94, -0.94]}, "list_of_orders": [{"order": "the ground state's order (spins opposed in all of the Fe–Fe pairs at 2.89 Å and none at 11.97 Å)", "energy_meV_per_magnetic_atom": -12.6}, {"order": "spins opposed in all of the Fe–Fe pairs at 2.89 Å and all at 11.97 Å (0.6 μB on Fe)", "energy_meV_per_magnetic_atom": -2.7}, {"order": "no moments", "energy_meV_per_magnetic_atom": 0}]}, "structure": {"cell": {"a": 2.912, "c": 11.874}, "sites": [["Fe", "1a", 0, 0, 0], ["Cu", "1b", 0, 0, 0.5], ["Cu", "2g", 0, 0, 0.2438], ["Al", "2h", 0.5, 0.5, 0.1122], ["Al", "2h", 0.5, 0.5, 0.3703]], "relaxed_in": "r²SCAN", "starting_structure": "a calculated one from the Alexandria database"}, "ground_state": {"method": "r²SCAN", "program": "dft", "energy_above_hull_meV_per_atom": 27}, "notes_on_the_results": {"notes": ["By their coarse meshes of k-points, the list's energies can be several meV off.", "Spins are opposed in all of the Fe–Fe pairs at 2.91 Å and in none at 4.12 Å. The spins form alternating (110) layers, 2.1 Å apart.", "This is the lowest state found from 14 collinear starts. The list's distances and energies, per Fe, are from rougher runs with fewer k-points, on the structure relaxed from parallel spins. With the two compared states relaxed and with the full k-points, this state lies 17.1 meV per Fe below the state without moments."]}}